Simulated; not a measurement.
{"formula": "Ba2PdCuP2", "space_group": "P-6m2", "property": "electron–phonon coupling and superconductivity", "method": {"name": "Harmonic phonons and their coupling to the electrons by linear response in r²SCAN, without spin–orbit coupling, and then the isotropic Eliashberg equations, with an assumed μ* of 0.13, the conventional value (arXiv:cond-mat/9604124), which we take at the phonons' root mean square energy", "program": "dft", "known_error": "In our tests on 39 superconductors it gave 0.3 to 5.5 times the measured transition temperature, and typically 1.3 times, on 20 its λ was typically 1.5 times the value inferred from experiment, and a few metals that hardly superconduct, or don't, got transitions of up to 12 K."}, "notes": ["The mesh of phonons stands for a supercell 13 Å wide. The electrons' smearing of 0.4 eV, with which the phonons were calculated, can hide a weak charge-density wave. For the sums over the Fermi surface, the phonons and their coupling were interpolated onto a much denser mesh.", "With an eighth of the points on the mesh for the Fermi surface, λ comes out within 1%. The full mesh's density of states is within 3% of the converged one. The phonons' own mesh wasn't refined. At q = (0.5, 0, 0) and q = (0.5, 0, 0.5) in the reciprocal axes of the cell that is given, where a distortion would double the primitive cell, the phonons are merely interpolated, so an instability there could be missed.", "A transition temperature of zero means that none was found down to 0.1 K."], "caution": "Some of these results are doubtful; see the notes after them.", "values": {"electron_phonon_coupling_lambda": 0.3, "lambda_by_the_element_that_moves": {"Ba": 0.09, "Pd": 0.06, "Cu": 0.03, "P": 0.12}, "three_lowest_branches_share_of_lambda_percent": 18, "most_strongly_coupled_share_of_the_zone_that_gives_half_of_lambda_percent": 24, "superconducting_temperature_K": 0.0, "superconducting_temperature_at_other_mu_star_K": {"0.10": 0, "0.16": 0}, "superconducting_temperature_anisotropic_K": 0.9, "sommerfeld_coefficient_with_phonon_enhancement_mJ_per_K2_per_mol_of_formula_units": 4.1, "states_of_both_spins_at_fermi_level_per_eV_per_atom": 0.22, "plasma_energy_eV": 3.3, "root_mean_square_fermi_speed_1e6_m_per_s": 0.66, "coupling_weighted_logarithmic_mean_phonon_energy_meV": 16, "coupling_weighted_root_mean_square_phonon_energy_meV": 21, "lambda_times_mean_square_phonon_energy_meV2": 140, "phonon_energy_below_which_half_of_lambda_lies_meV": 13, "highest_phonon_energy_meV": 36}, "structure": {"cell": {"a": 4.203, "c": 9.38}, "sites": [["Ba", "2g", 0, 0, 0.2497], ["Pd", "1c", "1/3", "2/3", 0], ["Cu", "1f", "2/3", "1/3", 0.5], ["P", "1d", "1/3", "2/3", 0.5], ["P", "1e", "2/3", "1/3", 0]], "relaxed_in": "r²SCAN", "starting_structure": "a calculated one from the Open Quantum Materials Database"}, "ground_state": {"method": "r²SCAN", "program": "dft", "energy_above_hull_meV_per_atom": 11, "magnetic_order": "none"}, "notes_on_the_results": {"notes": ["The anisotropic transition temperature is from equations that let the gap vary over the Fermi surface, and follow the density of states away from the Fermi level. Its large difference from the isotropic one may rest on the coupling between a few states, which the mesh may not resolve.", "A run warned that the anisotropic equations gave gaps of both signs. An assumed μ* can then stand for too little repulsion, so their transition temperature may be too high."]}, "run_times": {"this_property": ["r²SCAN single point, 2 runs (6 atoms): 9 s (108 k-points) and 15 s (864 k-points) on 4 vCPUs (Intel Xeon).", "r²SCAN relaxation (6 atoms, 324 k-points, 4 steps): 24 s on 4 vCPUs (Intel Xeon).", "r²SCAN relaxation (6 atoms, 864 k-points, 4 steps): 17 s on 16 vCPUs (Intel Xeon).", "r²SCAN DFPT electron–phonon coupling with its ground state, Boltzmann resistivity and Eliashberg equations (6 atoms, 486 k-points, 18-point q-mesh, 9,216-point fine k- and q-mesh): 8.2 min on 60 vCPUs (Intel Xeon).", "Together these used 8.3 vCPU-hours."]}}